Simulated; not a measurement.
{"formula": "Ca2CrRuO6", "space_group": "P2_1/c", "property": "band gap", "method": {"name": "HSE06, without phonons or spin–orbit coupling", "program": "dft", "known_error": "In our tests on 44 magnetic insulators of 3d metals, HSE06 missed the measured gap, mostly an edge of absorption, by 0.7 eV on average, and was usually too wide."}, "notes": ["The least direct gap is taken within one spin.", "HSE06's band edges were sought on its k-mesh, at points where the ground state's bands lie at or near their edges, and where its own levels pointed to a narrower gap. So a place that symmetry doesn't fix is usually taken from those bands, and is only rough.", "An atomic sphere holds only a third to three quarters of a 4d or 5d ion's spin.", "Coordinates of k are in the reciprocal axes of the conventional cell.", "The remaining notes are on the crystal's structure and ground state.", "r²SCAN+U can choose the wrong magnetic order, or give one to a crystal that really has none."], "caution": "Some of these results are doubtful; see the notes after them.", "values": {"band_gap_eV": 1.92, "gap_type": "indirect", "valence_top_at": "near k = (0.36, 0.38, −0.35)", "conduction_bottom_at": "Γ", "least_direct_gap_eV": 1.96, "least_direct_gap_at": "near k = (0.36, 0.38, −0.35)", "sizes_of_the_largest_moments_within_atomic_spheres_μB": {"Cr": 2.35, "Ru": 1.59, "O": 0.11}}, "structure": {"cell": {"a": 5.335, "b": 5.446, "c": 9.281, "beta": 125.05}, "sites": [["Ca", "4e", 0.2384, 0.0493, 0.7493], ["Cr", "2a", 0, 0, 0], ["Ru", "2d", 0.5, 0, 0.5], ["O", "4e", 0.1632, 0.2055, 0.4578], ["O", "4e", 0.2534, 0.7079, 0.4567], ["O", "4e", 0.3333, 0.0201, 0.2508]], "relaxed_in": "r²SCAN+U (U = 1 eV on Cr)", "starting_structure": "a calculated one from the Alexandria database"}, "ground_state": {"method": "r²SCAN+U", "program": "dft", "energy_above_hull_meV_per_atom": 0, "band_gap_eV": 0.9, "magnetic_order": "ferrimagnetic"}, "notes_on_the_results": {"notes": ["Both edges belong to the spin of the positive moments.", "HSE06 can hold up moments and open a false gap in a compound of a 4d or 5d metal that is really a metal, as many ruthenates and molybdates are.", "The remaining notes are on the crystal's structure and ground state.", "The ground state leaves out spin–orbit coupling, which is strong on Ru, and can change or remove the moments, and with them the order and any gap."]}, "run_times": {"this_property": ["HSE06 single point with band energies (20 atoms, 36 k-points, bands at 12 k-points, spin-polarised): 62 s on 16 vCPUs (AMD EPYC)."]}}